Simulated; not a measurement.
{"formula": "MoMnRhSi", "space_group": "F-43m", "property": "orbital make-up of the electronic states", "method": {"name": "r²SCAN, with Löwdin's projections of the states", "program": "our DFT code", "known_error": "In our tests on 61 crystals, our DFT code and VASP agreed within 0.05 eV on a centre and 1 point on a share nine times in ten, but another choice of orbitals often changes a share by 10 to 60% of itself, and typically moves a centre by 0.1 eV, or by 0.3 for an early metal's d and 0.7 for a metal's p."}, "notes": ["Our DFT code projects the states on free atoms' orbitals, made orthogonal by Löwdin's method, and our own script averages over energy, so counts and shares are approximate.", "A shell's centre is the mean energy of the middle 80% of its filled states, over all its element's atoms, and its marks are the means around their 10% and 90% points. Its count includes its share of the bonds, so a formally empty shell has one too.", "Energies are from the Fermi level, and states are counted down to −12 eV, or −17 for Mo 4d and Si 3p. A shell may have gaps between its marks, so its centre is a mean and needn't be a level. Weight in a distant band can pull a mark far out, and the centre too.", "Densities of states are of both spins, and are converged to about 5%, except beside narrow peaks and in dips. Those at the Fermi level are averaged over about 0.1 eV, so beside a steep edge they take in its tail.", "The rest of the states lies in shells that aren't named, such as most elements' outer s, or in no orbital, as between the atoms. Most metals' empty p shells aren't projected on, so their neighbours' counts and shares take in part of that weight.", "The remaining notes are on the crystal's structure and ground state.", "r²SCAN can give a metal moments that are too large, or that the real one lacks, and can choose the wrong order."], "values": {"filled_shells": {"Mo 4d": {"electrons_per_atom": 5.6, "centre_eV": -2.58, "lower_mark_eV": -5.9, "upper_mark_eV": -0.7}, "Mn 3d": {"electrons_per_atom": 5.6, "centre_eV": -2.67, "lower_mark_eV": -4.8, "upper_mark_eV": -1.1}, "Rh 4d": {"electrons_per_atom": 8.3, "centre_eV": -3.32, "lower_mark_eV": -5.4, "upper_mark_eV": -1.2}, "Si 3p": {"electrons_per_atom": 2.8, "centre_eV": -4.39, "lower_mark_eV": -6.3, "upper_mark_eV": -1.5}}, "states_at_the_fermi_level_per_eV_per_atom": 0.31, "mean_states_per_eV_per_atom_in_ranges_from_the_fermi_level": {"−1.5 to 0 eV": 0.82, "−0.3 to 0 eV": 0.25, "0 to 0.3 eV": 0.33, "0 to 1.5 eV": 0.51}, "shares_at_the_fermi_level_percent": {"Mo 4d": 49, "Rh 4d": 26, "Mn 3d": 12, "Si 3p": 8, "the rest": 5}, "states_at_the_fermi_level_per_eV_per_atom_of_its_element": {"Mo 4d": 0.61, "Mn 3d": 0.15, "Rh 4d": 0.32, "Si 3p": 0.098}}, "structure": {"cell": {"a": 5.982}, "sites": [["Mo", "4a", 0, 0, 0], ["Mn", "4c", 0.25, 0.25, 0.25], ["Rh", "4b", 0.5, 0.5, 0.5], ["Si", "4d", 0.75, 0.75, 0.75]], "relaxed_in": "r²SCAN", "starting_structure": "a calculated one from the Alexandria database"}, "ground_state": {"method": "r²SCAN", "program": "our DFT code", "energy_above_hull_meV_per_atom": 102, "magnetic_order": "ferrimagnetic"}, "notes_on_the_results": {"notes": ["Within 1.5 eV of the Fermi level the density of states, per eV and atom and averaged over about 0.1 eV, is highest (1.68) at the lower end of that range. Within 1.5 eV of the Fermi level it is lowest (0.21) at −0.20 eV."]}, "run_times": {"this_property": ["Our DFT code, r²SCAN single point with density of states (4 atoms, 10×10×10 k-mesh, 19×19×19 k-mesh for the density of states, spin-polarised): 76 s on 4 vCPUs (Intel Xeon)."]}}